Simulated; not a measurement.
{"formula": "Na5HfAs3", "space_group": "P2_1/c", "property": "orbital make-up of the electronic states", "method": {"name": "r²SCAN, with Löwdin's projections of the states", "program": "our DFT code", "known_error": "In our tests on 61 crystals, our DFT code and VASP agreed within 0.05 eV on a centre and 1 point on a share nine times in ten, but another choice of orbitals often changes a share by 10 to 60% of itself, and typically moves a centre by 0.1 eV, or by 0.3 for an early metal's d and 0.7 for a metal's p."}, "notes": ["Our DFT code projects the states on free atoms' orbitals, made orthogonal by Löwdin's method, and our own script averages over energy, so counts and shares are approximate.", "A shell's centre is the mean energy of the middle 80% of its filled states, over all its element's atoms, and its marks are the means around their 10% and 90% points. Its count includes its share of the bonds, so a formally empty shell has one too.", "Energies are from the valence-band top, and states are counted down to −17 eV. A shell may have gaps between its marks, so its centre is a mean and needn't be a level. Weight in a distant band can pull a mark far out, and the centre too.", "The shares of the highest filled and the lowest empty state are means over any states that are degenerate with them. Those within 0.3 eV can differ, since a flatter band nearby can outweigh that state.", "The rest of the states lies in shells that aren't named, such as most elements' outer s, or in no orbital, as between the atoms. Most metals' empty p shells aren't projected on, so their neighbours' counts and shares take in part of that weight.", "These states are calculated without spin–orbit coupling, which would split Hf 5d.", "The remaining notes are on the crystal's structure and ground state.", "The gap in r²SCAN is typically 20 to 30% too narrow, by our tests."], "values": {"filled_shells": {"Hf 5d": {"electrons_per_atom": 2.8, "centre_eV": null, "lower_mark_eV": null, "upper_mark_eV": -0.9}, "As 4s": {"electrons_per_atom": 1.7, "centre_eV": -9.52, "lower_mark_eV": -10.2, "upper_mark_eV": -8.5}, "As 4p": {"electrons_per_atom": 4.4, "centre_eV": -1.39, "lower_mark_eV": -2.7, "upper_mark_eV": -0.4}}, "shares_within_0.3_eV_of_the_valence_band_top_percent": {"As 4p": 93, "Hf 5d": 2, "the rest": 5}, "shares_within_0.3_eV_of_the_conduction_band_bottom_percent": {"Hf 5d": 76, "As 4p": 6, "As 4s": 3, "the rest": 16}, "shares_of_the_highest_filled_state_percent": {"As 4p": 96, "Hf 5d": 1, "the rest": 3}, "shares_of_the_lowest_empty_state_percent": {"Hf 5d": 76, "As 4p": 4, "As 4s": 1, "the rest": 19}}, "structure": {"cell": {"a": 8.419, "b": 7.521, "c": 16.101, "beta": 121.01}, "sites": [["Na", "4e", 0.0023, 0.1624, 0.0812], ["Na", "4e", 0.0844, 0.0069, 0.7626], ["Na", "4e", 0.2594, 0.512, 0.0932], ["Na", "4e", 0.3205, 0.6536, 0.7426], ["Na", "4e", 0.4042, 0.0286, 0.0846], ["Hf", "4e", 0.3386, 0.1418, 0.4136], ["As", "4e", 0.0559, 0.2412, 0.9173], ["As", "4e", 0.3423, 0.707, 0.9299], ["As", "4e", 0.3532, 0.2374, 0.2648]], "relaxed_in": "r²SCAN", "starting_structure": "a measured one from the Crystallography Open Database"}, "ground_state": {"method": "r²SCAN", "program": "our DFT code", "energy_above_hull_meV_per_atom": 0, "magnetic_order": "none"}, "notes_on_the_results": {"notes": ["Part of Hf 5d lies far down, among the s bands, which pull its lower mark down to −6.9 eV, and can pull its centre too, which comes out at −1.90 eV, so neither is given as a value."]}, "run_times": {"this_property": ["Our DFT code, r²SCAN single point with density of states (36 atoms, 36 k-points, 224-point k-mesh for the density of states): 3.1 min on 16 vCPUs (AMD EPYC)."]}}